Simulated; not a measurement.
{"formula": "Mg3Au12Ga", "space_group": "P4/mmm", "property": "Mössbauer parameters", "of": {"nucleus": "197Au"}, "method": {"name": "r²SCAN", "program": "dft", "known_error": "Those of linear gold(I) were 11 to 38% too small, and those of square-planar gold(III) up to 1.9 mm/s off, most of all where the measured one is near zero."}, "notes": ["Spin–orbit coupling is left out, which can move the gradients at and beside Au. In our tests it moved some heavy elements' by next to nothing, and Bi's in Bi₂Se₃ by over half."], "caution": "Some of these results are doubtful; see the notes after them.", "values": {"sites": {"Au1": {"isomer_shift_mm_per_s": null, "quadrupole_splitting_mm_per_s": -0.88, "Vzz_1e21_V_per_m2": -8.26, "asymmetry": 0, "Vzz_axis": "along c"}, "Au2": {"isomer_shift_mm_per_s": null, "quadrupole_splitting_mm_per_s": -1.02, "Vzz_1e21_V_per_m2": -9.63, "asymmetry": 0, "Vzz_axis": "along c"}, "Au3": {"isomer_shift_mm_per_s": null, "quadrupole_splitting_mm_per_s": -0.79, "Vzz_1e21_V_per_m2": -7.45, "asymmetry": 0, "Vzz_axis": "along c"}, "Au4": {"isomer_shift_mm_per_s": null, "quadrupole_splitting_mm_per_s": -0.93, "Vzz_1e21_V_per_m2": -8.8, "asymmetry": 0.0, "Vzz_axis": "at right angles to c"}, "Au5": {"isomer_shift_mm_per_s": null, "quadrupole_splitting_mm_per_s": -0.96, "Vzz_1e21_V_per_m2": -9.02, "asymmetry": 0.06, "Vzz_axis": "at right angles to c"}}}, "structure": {"cell": {"a": 4.112, "c": 16.351}, "sites": [["Mg", "1a", 0, 0, 0], ["Mg", "2g", 0, 0, 0.2504], ["Au", "1c", 0.5, 0.5, 0], ["Au", "1d", 0.5, 0.5, 0.5], ["Au", "2h", 0.5, 0.5, 0.2503], ["Au", "4i", 0, 0.5, 0.1251], ["Au", "4i", 0, 0.5, 0.375], ["Ga", "1b", 0, 0, 0.5]], "relaxed_in": "r²SCAN", "starting_structure": "a calculated one from the Alexandria database"}, "ground_state": {"method": "r²SCAN", "program": "dft", "energy_above_hull_meV_per_atom": 43, "magnetic_order": "none"}, "notes_on_the_results": {"notes": ["The parameters are for atoms at rest. Velocities are for the γ ray of 77.3 keV. The splitting has the sign of eQVzz, for the ground level's tabulated quadrupole moment Q of +547 mb (Stone, IAEA, INDC(NDS)-0833, 2021). A site's number counts its element's sites in the structure's order.", "At Au1 the isomer shift comes out as +1.17 mm/s.", "At Au2 the isomer shift comes out as +0.09 mm/s.", "At Au2, a coarser mesh of k-points changes the quadrupole splitting by 0.07 mm/s.", "At Au3 the isomer shift comes out as +0.99 mm/s.", "At Au4 the isomer shift comes out as +1.14 mm/s.", "At Au5 the isomer shift comes out as +0.57 mm/s.", "By Löwdin's projections in the DFT code, Au2's d orbitals hold 9.71 electrons, and dxy + dx²−y² − (dxz + dyz)/2 − dz² is −0.04, with z along the axis of Vzz; Au4's d orbitals hold 9.79 electrons, and dxy + dx²−y² − (dxz + dyz)/2 − dz² is +0.02, with z along the axis of Vzz; Au5's d orbitals hold 9.75 electrons, and dxy + dx²−y² − (dxz + dyz)/2 − dz² is −0.01, with z along the axis of Vzz. These counts move charge from anions to cations, so they compare only between sites with like neighbours, and to about 0.03 electron. A positive imbalance makes Vzz more positive, but uneven p orbitals, which aren't counted, often outweigh it.", "The isomer shift is against a source in Pt, from the density at the nucleus by a straight line that is fitted to the measured shifts of 12 sites. It misses those by nearly a fifth of their range, so the shift isn't given as a value."]}, "run_times": {"this_property": ["r²SCAN single point with electric field gradients (16 atoms, 676 k-points): 55 s on 4 vCPUs (Intel Xeon).", "r²SCAN single point with electric field gradients on a coarser k-mesh as a check (16 atoms, 324 k-points): 42 s on 4 vCPUs (Intel Xeon).", "r²SCAN single point (16 atoms, 768 k-points): 45 s on 16 vCPUs (Intel Xeon).", "Together these used 18 vCPU-minutes."]}}